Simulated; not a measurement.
{"material": "amorphous Al₀.₈La₀.₂O₀.₉₁N₀.₃₉ on InP", "family": "amorphous insulators on silicon, germanium and other cubic channels", "design": {"channel": "InP", "host": "Al", "guest": "La", "share": 0.2, "nitrogen": 0.3}, "what": "one periodic stack of amorphous Al₀.₈La₀.₂O₀.₉₁N₀.₃₉ and InP(001), with two interfaces", "formula": "Al59In48La15N32O75P40", "method": "A stack is periodic, with two abrupt interfaces on InP(001), and has no native oxide, interlayer, hydrogen or fixed charge. Both of the channel's faces end in In. The insulator has just enough extra anions to take the electrons of the faces' cut bonds. The insulator was melted and quenched between the faces by the learned potential PET-MAD, with every mass set to 25 u, under restraints that keep the channel whole, its back bonds free of anions, the anions apart and the film unpolarised. Then r²SCAN relaxed it for up to about eight steps at one k-point, with the channel's inner planes held, and lined up the two sides by the potentials at their atoms. The insulator's edges are medians over 6 cells of the glass alone, which PET-MAD quenched and r²SCAN relaxed. They are from PBE0 with 1/ε∞ of exact exchange, in one snapshot of PET-MAD's zero-point and 300 K vibrations. The channel's edges are HSE06's at r²SCAN's lattice, with the valence edge raised as spin–orbit coupling raises r²SCAN's. The code is our DFT code, but for the channel's lattice and spin–orbit shift and the glass's ε∞, which are VASP's.", "check_against_measurements": {"summary": "This method failed its check, against internal photoemission from one group on 12 channels and photoemission from seven groups on silicon. Between channels, a change in the insulator's conduction edge over the channel's valence edge was 0.68 eV off (root mean square), where 0.5 was allowed and predicting no change gives 0.70. A change of insulator was 0.69 eV off for electrons, against 0.64, and 0.87 for holes, against 0.92. Without silica, both were about twice as far off as predicting no change. Against internal photoemission, the conduction edges of insulators other than silica lay 0.5 eV too low on silicon, on average, and 0.5 eV too high on germanium. Barriers for holes were 0.7 eV too high on average, and Al₂O₃'s and HfO₂'s on silicon 0.9 to 2.3 eV too high. Nine of the alloy channels weren't compared, SiGe among them. The channel's gap, which the barrier for electrons subtracts, is unchecked, as are the density, the permittivity and the bonds.", "properties": {}}, "caveats": ["The potential feels no long-range field, and it sets where the ions near the interface end up, and so the interface's dipole. Melting eight pairs again in r²SCAN moved their mean barriers by up to 0.7 eV, and the standard errors leave that out.", "A stack has a gap if r²SCAN gives it over 0.3 eV at its one k-point. The others are averaged in, and the mean is unsound if they are the majority.", "By our own rule, a cell is partly crystallised if its cations' strongest Bragg peak is over half a perfect crystal's. Glassy ones have 0.15 to 0.4 of it, and some lie between.", "The hybrid's gaps of these glasses can miss those of real films by about 2 eV either way. Silica's is 9.9 eV against a measured 8.9 (Afanas'ev and Stesmans, 2000)."], "against_photoemission": "This very pair wasn't compared. In the check's Al₂O₃ on InP, the insulator's conduction edge over the channel's valence edge is within 0.1 eV of one group's measured value, and the barrier for holes is 1.08 eV above what follows from that group's gap of the insulator. Nitrogen moves the valence edge, and this design may miss by another amount.", "this_stack": {"electron_barrier_ev": 2.773, "hole_barrier_ev": 0.885, "r2scan_gap_at_one_k_point_ev": 0.591}, "mean_of_all_stacks": {"electron_barrier_ev": 2.429, "hole_barrier_ev": 1.226, "percent_with_a_gap": 90.0}, "partly_crystallised": false, "strongest_bragg_peak_of_the_cations": 0.12, "mean_atom_of_the_channel_faces": {"bonds_to_insulator_anions": 2.125, "bonds_to_insulator_cations": 0.688, "bonds_along_the_face": 0.0, "share_with_under_four_bonds": 0.125}, "largest_force_left_ev_angstrom": 1.173, "quench_ps": 13.8, "structure_from_learned_potential": {"lattice_angstrom": [[11.81, 0.0, 0.0], [0.0, 11.81, 0.0], [0.0, 0.0, 34.518]], "sites_fractional": [["In", 0.0061, 0.991, 0.428], ["In", 0.2811, 0.2578, 0.4239], ["In", 0.0584, 0.5031, 0.4358], ["In", 0.2719, 0.7765, 0.4351], ["In", 0.4924, 0.0025, 0.4314], ["In", 0.7898, 0.3037, 0.4225], ["In", 0.5257, 0.4916, 0.4335], ["In", 0.7523, 0.7327, 0.4117], ["P", 0.1405, 0.3743, 0.3845], ["P", 0.3906, 0.124, 0.3816], ["P", 0.1353, 0.8758, 0.3851], ["P", 0.3916, 0.6341, 0.392], ["P", 0.6353, 0.3831, 0.3817], ["P", 0.8903, 0.1347, 0.3887], ["P", 0.6295, 0.8879, 0.3869], ["P", 0.9038, 0.6144, 0.3809], ["In", 0.0088, 0.2568, 0.3415], ["In", 0.2539, 0.0034, 0.3416], ["In", 0.0077, 0.756, 0.3407], ["In", 0.2639, 0.5136, 0.3448], ["In", 0.5079, 0.2559, 0.3405], ["In", 0.7577, 0.0102, 0.343], ["In", 0.5013, 0.7535, 0.3437], ["In", 0.7609, 0.5095, 0.3398], ["P", 0.125, 0.125, 0.2994], ["P", 0.375, 0.375, 0.2994], ["P", 0.125, 0.625, 0.2994], ["P", 0.375, 0.875, 0.2994], ["P", 0.625, 0.125, 0.2994], ["P", 0.875, 0.375, 0.2994], ["P", 0.625, 0.625, 0.2994], ["P", 0.875, 0.875, 0.2994], ["In", 0.0, 0.0, 0.2566], ["In", 0.25, 0.25, 0.2566], ["In", 0.0, 0.5, 0.2566], ["In", 0.25, 0.75, 0.2566], ["In", 0.5, 0.0, 0.2566], ["In", 0.75, 0.25, 0.2566], ["In", 0.5, 0.5, 0.2566], ["In", 0.75, 0.75, 0.2566], ["P", 0.125, 0.375, 0.2138], ["P", 0.375, 0.125, 0.2138], ["P", 0.125, 0.875, 0.2138], ["P", 0.375, 0.625, 0.2138], ["P", 0.625, 0.375, 0.2138], ["P", 0.875, 0.125, 0.2138], ["P", 0.625, 0.875, 0.2138], ["P", 0.875, 0.625, 0.2138], ["In", 0.0, 0.25, 0.1711], ["In", 0.25, 0.0, 0.1711], ["In", 0.0, 0.75, 0.1711], ["In", 0.25, 0.5, 0.1711], ["In", 0.5, 0.25, 0.1711], ["In", 0.75, 0.0, 0.1711], ["In", 0.5, 0.75, 0.1711], ["In", 0.75, 0.5, 0.1711], ["P", 0.125, 0.125, 0.1283], ["P", 0.375, 0.375, 0.1283], ["P", 0.125, 0.625, 0.1283], ["P", 0.375, 0.875, 0.1283], ["P", 0.625, 0.125, 0.1283], ["P", 0.875, 0.375, 0.1283], ["P", 0.625, 0.625, 0.1283], ["P", 0.875, 0.875, 0.1283], ["In", 0.9991, 0.0008, 0.0851], ["In", 0.2469, 0.2524, 0.0861], ["In", 0.9927, 0.5048, 0.0854], ["In", 0.2477, 0.7551, 0.0867], ["In", 0.4895, 0.0069, 0.0846], ["In", 0.7489, 0.2583, 0.0841], ["In", 0.5054, 0.499, 0.0871], ["In", 0.7427, 0.7578, 0.0854], ["P", 0.1135, 0.3718, 0.0445], ["P", 0.3708, 0.1361, 0.0412], ["P", 0.1378, 0.8873, 0.043], ["P", 0.3768, 0.6268, 0.0493], ["P", 0.6378, 0.3969, 0.0409], ["P", 0.8832, 0.1352, 0.0428], ["P", 0.6059, 0.872, 0.041], ["P", 0.8767, 0.6415, 0.0433], ["In", 0.0593, 0.2049, 0.9993], ["In", 0.2291, 0.0298, 0.993], ["In", 0.0275, 0.7485, 0.0035], ["In", 0.2558, 0.4915, 0.0108], ["In", 0.4866, 0.2839, 0.0045], ["In", 0.718, 0.0346, 0.0138], ["In", 0.4884, 0.7302, 0.9967], ["In", 0.7428, 0.548, 0.9947], ["O", 0.3501, 0.7246, 0.8384], ["O", 0.3733, 0.4, 0.4447], ["Al", 0.9655, 0.2577, 0.7308], ["O", 0.8913, 0.6929, 0.7375], ["O", 0.4365, 0.3528, 0.6607], ["Al", 0.3506, 0.5312, 0.5493], ["Al", 0.572, 0.0605, 0.5246], ["Al", 0.1396, 0.1556, 0.9149], ["Al", 0.138, 0.586, 0.5071], ["N", 0.6001, 0.6121, 0.9645], ["O", 0.5702, 0.9812, 0.6218], ["O", 0.5685, 0.1169, 0.475], ["Al", 0.3685, 0.8277, 0.9239], ["O", 0.0029, 0.6552, 0.5145], ["O", 0.2111, 0.7931, 0.9219], ["O", 0.3962, 0.5288, 0.6053], ["O", 0.3138, 0.7708, 0.7231], ["O", 0.7394, 0.1993, 0.9067], ["O", 0.6719, 0.9525, 0.8664], ["Al", 0.2186, 0.9061, 0.7525], ["N", 0.8968, 0.1266, 0.6291], ["N", 0.0877, 0.8293, 0.7379], ["N", 0.7495, 0.1697, 0.8334], ["Al", 0.1699, 0.7359, 0.7051], ["Al", 0.4662, 0.4118, 0.8601], ["Al", 0.4594, 0.8863, 0.6127], ["O", 0.7548, 0.4263, 0.8575], ["La", 0.3511, 0.2017, 0.7267], ["Al", 0.8969, 0.6972, 0.9284], ["O", 0.6624, 0.6088, 0.4475], ["O", 0.867, 0.8002, 0.5347], ["N", 0.3079, 0.2018, 0.4829], ["La", 0.461, 0.3006, 0.5876], ["Al", 0.85, 0.9187, 0.9328], ["O", 0.1252, 0.0207, 0.938], ["N", 0.2183, 0.6082, 0.5512], ["O", 0.4623, 0.8321, 0.6602], ["Al", 0.6988, 0.2874, 0.8636], ["Al", 0.8653, 0.1416, 0.6787], ["O", 0.3112, 0.913, 0.6026], ["N", 0.0111, 0.9359, 0.4842], ["Al", 0.2119, 0.4966, 0.7567], ["Al", 0.6326, 0.2473, 0.4943], ["O", 0.3517, 0.9519, 0.9571], ["Al", 0.7888, 0.4238, 0.7064], ["N", 0.4317, 0.0073, 0.5371], ["N", 0.2002, 0.2168, 0.6757], ["N", 0.2928, 0.1896, 0.9215], ["Al", 0.6669, 0.5455, 0.8447], ["Al", 0.4067, 0.3399, 0.4905], ["O", 0.8735, 0.5683, 0.9528], ["O", 0.7991, 0.4908, 0.7508], ["N", 0.1206, 0.0214, 0.6391], ["N", 0.9829, 0.107, 0.7133], ["La", 0.0085, 0.4455, 0.916], ["N", 0.5472, 0.285, 0.8542], ["Al", 0.3245, 0.0392, 0.4966], ["O", 0.872, 0.4567, 0.4515], ["O", 0.8339, 0.2797, 0.7016], ["Al", 0.6389, 0.7126, 0.9238], ["Al", 0.5926, 0.5774, 0.6808], ["La", 0.5179, 0.1266, 0.8258], ["La", 0.522, 0.8073, 0.5221], ["N", 0.4304, 0.5985, 0.6878], ["N", 0.9083, 0.6291, 0.5953], ["Al", 0.9554, 0.7895, 0.4922], ["O", 0.5916, 0.9427, 0.7296], ["O", 0.8562, 0.7156, 0.4623], ["N", 0.2144, 0.7459, 0.6544], ["O", 0.5641, 0.1941, 0.7117], ["La", 0.7784, 0.4673, 0.6068], ["O", 0.6012, 0.4548, 0.576], ["N", 0.3756, 0.4095, 0.9728], ["O", 0.5005, 0.9126, 0.8065], ["O", 0.0071, 0.6655, 0.8049], ["O", 0.6422, 0.4301, 0.6895], ["Al", 0.7512, 0.6486, 0.7598], ["Al", 0.7699, 0.073, 0.8734], ["O", 0.1607, 0.6506, 0.4597], ["N", 0.8897, 0.9837, 0.887], ["O", 0.5373, 0.8227, 0.926], ["Al", 0.6525, 0.13, 0.9403], ["O", 0.2146, 0.4678, 0.6542], ["O", 0.316, 0.152, 0.5985], ["O", 0.0595, 0.2614, 0.9415], ["La", 0.8035, 0.7854, 0.8459], ["N", 0.5187, 0.5289, 0.8327], ["O", 0.1369, 0.4511, 0.7964], ["Al", 0.5484, 0.9426, 0.8941], ["Al", 0.1243, 0.0844, 0.69], ["O", 0.9413, 0.6666, 0.8817], ["O", 0.8359, 0.9046, 0.604], ["O", 0.8699, 0.3116, 0.5738], ["O", 0.7587, 0.6116, 0.8103], ["Al", 0.5728, 0.3024, 0.6749], ["O", 0.7736, 0.2505, 0.4793], ["Al", 0.364, 0.4838, 0.6555], ["O", 0.5041, 0.7111, 0.7703], ["O", 0.1624, 0.5683, 0.9059], ["Al", 0.3552, 0.3349, 0.9204], ["Al", 0.5256, 0.6075, 0.5903], ["La", 0.7073, 0.1035, 0.6012], ["O", 0.0832, 0.8841, 0.8668], ["N", 0.6831, 0.6707, 0.7096], ["N", 0.6799, 0.9602, 0.5384], ["O", 0.62, 0.6086, 0.6314], ["N", 0.9761, 0.8234, 0.9494], ["Al", 0.0091, 0.012, 0.8537], ["O", 0.2068, 0.0214, 0.532], ["Al", 0.0596, 0.0515, 0.5201], ["O", 0.9434, 0.0238, 0.8057], ["O", 0.8504, 0.5168, 0.6717], ["N", 0.4909, 0.6032, 0.5348], ["La", 0.6619, 0.8557, 0.6675], ["Al", 0.9075, 0.7728, 0.615], ["N", 0.3306, 0.3771, 0.5356], ["O", 0.7525, 0.0128, 0.9549], ["La", 0.9024, 0.9367, 0.7434], ["Al", 0.1785, 0.8801, 0.6276], ["Al", 0.5823, 0.8479, 0.7703], ["Al", 0.847, 0.1458, 0.7956], ["Al", 0.1687, 0.3628, 0.6886], ["Al", 0.7922, 0.5756, 0.4715], ["O", 0.0982, 0.2463, 0.5938], ["O", 0.9319, 0.2621, 0.7803], ["N", 0.5312, 0.0832, 0.9146], ["N", 0.108, 0.4332, 0.4934], ["O", 0.4831, 0.4316, 0.9118], ["Al", 0.1957, 0.3023, 0.5099], ["O", 0.727, 0.8071, 0.7786], ["O", 0.0954, 0.1318, 0.866], ["N", 0.5619, 0.3857, 0.4904], ["N", 0.3691, 0.91, 0.4654], ["Al", 0.6563, 0.0782, 0.7228], ["N", 0.9521, 0.049, 0.5592], ["O", 0.1323, 0.6085, 0.7312], ["Al", 0.4318, 0.6311, 0.8108], ["Al", 0.0283, 0.6936, 0.757], ["O", 0.7711, 0.7855, 0.9282], ["Al", 0.0925, 0.8875, 0.9186], ["La", 0.125, 0.6022, 0.607], ["O", 0.6234, 0.1732, 0.9881], ["La", 0.1423, 0.6956, 0.8518], ["O", 0.3338, 0.5766, 0.7733], ["O", 0.0235, 0.3802, 0.8587], ["N", 0.3901, 0.9324, 0.8804], ["Al", 0.2229, 0.6534, 0.9416], ["Al", 0.8284, 0.9361, 0.5503], ["O", 0.147, 0.621, 0.9845], ["Al", 0.8757, 0.649, 0.5443], ["O", 0.3522, 0.1987, 0.7918], ["La", 0.9204, 0.4591, 0.8082], ["Al", 0.8316, 0.6532, 0.6911], ["La", 0.1899, 0.2898, 0.83], ["O", 0.5052, 0.7662, 0.5869], ["Al", 0.3718, 0.8736, 0.8306], ["Al", 0.9768, 0.9944, 0.6112], ["O", 0.0454, 0.3716, 0.7162], ["Al", 0.9604, 0.1997, 0.5881], ["O", 0.0444, 0.8355, 0.6074], ["O", 0.7641, 0.0854, 0.7578], ["O", 0.2592, 0.9035, 0.7994], ["O", 0.6045, 0.1997, 0.5438], ["Al", 0.6101, 0.4996, 0.5259], ["Al", 0.4636, 0.5332, 0.9482], ["Al", 0.3617, 0.7368, 0.6716], ["O", 0.8642, 0.7726, 0.6639], ["O", 0.7479, 0.0442, 0.6833], ["O", 0.2283, 0.0272, 0.7237], ["O", 0.6716, 0.6604, 0.8783], ["N", 0.7688, 0.5469, 0.5237], ["Al", 0.3798, 0.0597, 0.9181], ["O", 0.6275, 0.2594, 0.6306], ["O", 0.0745, 0.202, 0.509], ["Al", 0.4051, 0.6544, 0.7376], ["N", 0.3775, 0.6704, 0.9479], ["Al", 0.187, 0.1708, 0.6247], ["Al", 0.3129, 0.0298, 0.5697], ["O", 0.2705, 0.3905, 0.7272], ["O", 0.3175, 0.3791, 0.871], ["La", 0.9253, 0.3457, 0.5102]]}, "structure_after_r2scan": {"lattice_angstrom": [[11.81, 0.0, 0.0], [0.0, 11.81, 0.0], [0.0, 0.0, 34.518]], "sites_fractional": [["In", 0.9927, 0.9805, 0.428], ["In", 0.2656, 0.2466, 0.4217], ["In", 0.0396, 0.4923, 0.4353], ["In", 0.2542, 0.7659, 0.4348], ["In", 0.4767, 0.9905, 0.4313], ["In", 0.7756, 0.2931, 0.422], ["In", 0.5106, 0.4774, 0.4334], ["In", 0.7384, 0.7223, 0.4114], ["P", 0.1304, 0.3701, 0.3834], ["P", 0.3839, 0.1172, 0.3807], ["P", 0.1262, 0.8716, 0.3845], ["P", 0.3823, 0.6279, 0.3924], ["P", 0.6255, 0.3773, 0.3808], ["P", 0.8832, 0.1297, 0.3885], ["P", 0.6211, 0.8817, 0.3873], ["P", 0.8967, 0.6103, 0.3809], ["In", 0.0022, 0.2507, 0.3414], ["In", 0.2479, 0.9977, 0.3416], ["In", 0.0016, 0.7507, 0.3406], ["In", 0.2584, 0.5084, 0.3454], ["In", 0.5017, 0.2495, 0.3403], ["In", 0.752, 0.0044, 0.3436], ["In", 0.495, 0.7478, 0.3443], ["In", 0.755, 0.5031, 0.3403], ["P", 0.125, 0.125, 0.2994], ["P", 0.375, 0.375, 0.2994], ["P", 0.125, 0.625, 0.2994], ["P", 0.375, 0.875, 0.2994], ["P", 0.625, 0.125, 0.2994], ["P", 0.875, 0.375, 0.2994], ["P", 0.625, 0.625, 0.2994], ["P", 0.875, 0.875, 0.2994], ["In", 0.0, 0.0, 0.2566], ["In", 0.25, 0.25, 0.2566], ["In", 0.0, 0.5, 0.2566], ["In", 0.25, 0.75, 0.2566], ["In", 0.5, 0.0, 0.2566], ["In", 0.75, 0.25, 0.2566], ["In", 0.5, 0.5, 0.2566], ["In", 0.75, 0.75, 0.2566], ["P", 0.125, 0.375, 0.2138], ["P", 0.375, 0.125, 0.2138], ["P", 0.125, 0.875, 0.2138], ["P", 0.375, 0.625, 0.2138], ["P", 0.625, 0.375, 0.2138], ["P", 0.875, 0.125, 0.2138], ["P", 0.625, 0.875, 0.2138], ["P", 0.875, 0.625, 0.2138], ["In", 0.0, 0.25, 0.1711], ["In", 0.25, 0.0, 0.1711], ["In", 0.0, 0.75, 0.1711], ["In", 0.25, 0.5, 0.1711], ["In", 0.5, 0.25, 0.1711], ["In", 0.75, 0.0, 0.1711], ["In", 0.5, 0.75, 0.1711], ["In", 0.75, 0.5, 0.1711], ["P", 0.125, 0.125, 0.1283], ["P", 0.375, 0.375, 0.1283], ["P", 0.125, 0.625, 0.1283], ["P", 0.375, 0.875, 0.1283], ["P", 0.625, 0.125, 0.1283], ["P", 0.875, 0.375, 0.1283], ["P", 0.625, 0.625, 0.1283], ["P", 0.875, 0.875, 0.1283], ["In", 0.0056, 0.9941, 0.086], ["In", 0.2491, 0.2472, 0.0865], ["In", 0.9898, 0.5063, 0.086], ["In", 0.2478, 0.7554, 0.086], ["In", 0.4913, 0.0005, 0.0845], ["In", 0.7471, 0.2571, 0.0858], ["In", 0.5037, 0.5006, 0.0866], ["In", 0.7425, 0.7561, 0.0851], ["P", 0.109, 0.3651, 0.0456], ["P", 0.3639, 0.1242, 0.0408], ["P", 0.1339, 0.8826, 0.04], ["P", 0.3716, 0.6229, 0.0473], ["P", 0.6315, 0.3861, 0.0416], ["P", 0.8733, 0.1215, 0.0449], ["P", 0.5968, 0.8575, 0.0402], ["P", 0.8689, 0.6332, 0.0426], ["In", 0.0078, 0.2263, 0.0019], ["In", 0.2442, 0.0106, 0.9892], ["In", 0.0221, 0.7341, 0.003], ["In", 0.2527, 0.4815, 0.0104], ["In", 0.4843, 0.2691, 0.0054], ["In", 0.7088, 0.0192, 0.0148], ["In", 0.4746, 0.7164, 0.9901], ["In", 0.7297, 0.5316, 0.9956], ["O", 0.329, 0.7029, 0.8369], ["O", 0.3587, 0.3864, 0.4431], ["Al", 0.9376, 0.2315, 0.7294], ["O", 0.8684, 0.6647, 0.7371], ["O", 0.4099, 0.3232, 0.6617], ["Al", 0.3291, 0.5093, 0.5494], ["Al", 0.5507, 0.0426, 0.5236], ["Al", 0.1267, 0.1244, 0.9197], ["Al", 0.1193, 0.5694, 0.5066], ["N", 0.5866, 0.5862, 0.9633], ["O", 0.5393, 0.9555, 0.6217], ["O", 0.5516, 0.101, 0.4744], ["Al", 0.3552, 0.7922, 0.9203], ["O", 0.9821, 0.6355, 0.513], ["O", 0.1967, 0.7647, 0.9203], ["O", 0.3744, 0.5013, 0.6056], ["O", 0.2949, 0.7357, 0.7239], ["O", 0.7217, 0.1697, 0.9056], ["O", 0.6583, 0.9177, 0.8647], ["Al", 0.1801, 0.898, 0.7566], ["N", 0.8692, 0.1029, 0.6279], ["N", 0.0635, 0.8075, 0.7399], ["N", 0.7308, 0.1408, 0.8322], ["Al", 0.1505, 0.715, 0.7082], ["Al", 0.4469, 0.3694, 0.8619], ["Al", 0.4292, 0.8599, 0.6144], ["O", 0.7287, 0.3944, 0.8563], ["La", 0.3219, 0.1829, 0.7239], ["Al", 0.8839, 0.6705, 0.9295], ["O", 0.6471, 0.5957, 0.4446], ["O", 0.847, 0.7809, 0.5338], ["N", 0.2863, 0.1879, 0.4802], ["La", 0.4366, 0.2764, 0.5874], ["Al", 0.8366, 0.893, 0.9327], ["O", 0.1105, 0.9919, 0.9438], ["N", 0.1979, 0.5878, 0.5511], ["O", 0.4341, 0.8052, 0.6612], ["Al", 0.6772, 0.2539, 0.8631], ["Al", 0.8382, 0.1148, 0.6778], ["O", 0.2847, 0.8903, 0.6015], ["N", 0.9916, 0.9184, 0.4831], ["Al", 0.1888, 0.4742, 0.758], ["Al", 0.6153, 0.2307, 0.494], ["O", 0.3492, 0.9057, 0.9576], ["Al", 0.7638, 0.3963, 0.7061], ["N", 0.4083, 0.9964, 0.5359], ["N", 0.1703, 0.1962, 0.6751], ["N", 0.2816, 0.1465, 0.9336], ["Al", 0.6418, 0.5145, 0.8448], ["Al", 0.3877, 0.3244, 0.4892], ["O", 0.8597, 0.5414, 0.9538], ["O", 0.7739, 0.4624, 0.7505], ["N", 0.0954, 0.0004, 0.6386], ["N", 0.9547, 0.0804, 0.7123], ["La", 0.9915, 0.4256, 0.9143], ["N", 0.5268, 0.2449, 0.8505], ["Al", 0.3029, 0.0271, 0.4957], ["O", 0.8533, 0.4442, 0.4497], ["O", 0.804, 0.2511, 0.7009], ["Al", 0.6277, 0.6829, 0.9225], ["Al", 0.569, 0.5503, 0.681], ["La", 0.513, 0.1156, 0.8117], ["La", 0.4988, 0.7881, 0.5236], ["N", 0.4084, 0.5684, 0.688], ["N", 0.8867, 0.6065, 0.5946], ["Al", 0.9364, 0.7728, 0.492], ["O", 0.5735, 0.9101, 0.729], ["O", 0.8375, 0.7007, 0.4616], ["N", 0.1888, 0.7254, 0.6562], ["O", 0.5402, 0.1647, 0.7118], ["La", 0.756, 0.4437, 0.6069], ["O", 0.5802, 0.4347, 0.5758], ["N", 0.3653, 0.3855, 0.9741], ["O", 0.4787, 0.8917, 0.8048], ["O", 0.9766, 0.6513, 0.8066], ["O", 0.6171, 0.403, 0.6892], ["Al", 0.7268, 0.6202, 0.7598], ["Al", 0.7497, 0.0423, 0.872], ["O", 0.1455, 0.6374, 0.4594], ["N", 0.8725, 0.9596, 0.8872], ["O", 0.5233, 0.7894, 0.9234], ["Al", 0.6434, 0.1016, 0.9414], ["O", 0.1894, 0.4448, 0.6533], ["O", 0.2901, 0.1313, 0.5984], ["O", 0.0478, 0.2347, 0.945], ["La", 0.7898, 0.7529, 0.845], ["N", 0.4912, 0.4946, 0.8358], ["O", 0.1125, 0.4275, 0.7973], ["Al", 0.5353, 0.9137, 0.8923], ["Al", 0.0959, 0.0627, 0.6895], ["O", 0.9299, 0.6317, 0.8836], ["O", 0.81, 0.8801, 0.6031], ["O", 0.8477, 0.2918, 0.5723], ["O", 0.7327, 0.5806, 0.8098], ["Al", 0.548, 0.2752, 0.6753], ["O", 0.7556, 0.2358, 0.4781], ["Al", 0.3396, 0.456, 0.6563], ["O", 0.4859, 0.6801, 0.772], ["O", 0.1491, 0.5395, 0.9038], ["Al", 0.3429, 0.2968, 0.926], ["Al", 0.5026, 0.5832, 0.5909], ["La", 0.6792, 0.0762, 0.6021], ["O", 0.0683, 0.8622, 0.8683], ["N", 0.6593, 0.6438, 0.7098], ["N", 0.6552, 0.9376, 0.5372], ["O", 0.5972, 0.5874, 0.6319], ["N", 0.9628, 0.7974, 0.9489], ["Al", 0.9925, 0.9884, 0.8552], ["O", 0.1848, 0.0057, 0.5306], ["Al", 0.0367, 0.0343, 0.5198], ["O", 0.9279, 0.9982, 0.806], ["O", 0.8241, 0.4907, 0.6715], ["N", 0.4695, 0.5823, 0.5349], ["La", 0.6349, 0.8246, 0.6659], ["Al", 0.8836, 0.7499, 0.6152], ["N", 0.3101, 0.3569, 0.5341], ["O", 0.7467, 0.9891, 0.9571], ["La", 0.8738, 0.9062, 0.7421], ["Al", 0.1539, 0.8582, 0.6288], ["Al", 0.5617, 0.8185, 0.7708], ["Al", 0.8287, 0.1156, 0.7949], ["Al", 0.1374, 0.3427, 0.6881], ["Al", 0.7728, 0.5611, 0.4708], ["O", 0.0712, 0.2222, 0.5929], ["O", 0.9092, 0.2346, 0.7793], ["N", 0.5226, 0.0443, 0.9192], ["N", 0.0896, 0.4173, 0.4913], ["O", 0.4731, 0.3882, 0.9133], ["Al", 0.1753, 0.2851, 0.508], ["O", 0.7071, 0.7786, 0.7789], ["O", 0.0846, 0.1048, 0.8704], ["N", 0.5437, 0.3688, 0.4893], ["N", 0.3489, 0.9011, 0.4634], ["Al", 0.6331, 0.0471, 0.7216], ["N", 0.9272, 0.0272, 0.5584], ["O", 0.1087, 0.5868, 0.7337], ["Al", 0.4102, 0.6006, 0.8126], ["Al", 0.0027, 0.6706, 0.7583], ["O", 0.7585, 0.7579, 0.9277], ["Al", 0.0804, 0.862, 0.9199], ["La", 0.104, 0.5816, 0.6071], ["O", 0.6207, 0.1589, 0.9881], ["La", 0.1214, 0.6726, 0.8516], ["O", 0.3149, 0.5453, 0.7744], ["O", 0.9971, 0.3498, 0.8589], ["N", 0.3754, 0.9047, 0.8804], ["Al", 0.2096, 0.6248, 0.9393], ["Al", 0.8043, 0.9147, 0.5499], ["O", 0.1369, 0.6021, 0.9833], ["Al", 0.8557, 0.6298, 0.5438], ["O", 0.3207, 0.1878, 0.7888], ["La", 0.8933, 0.4277, 0.8078], ["Al", 0.8073, 0.6271, 0.6911], ["La", 0.1689, 0.2619, 0.8293], ["O", 0.4794, 0.7422, 0.5881], ["Al", 0.3524, 0.8531, 0.83], ["Al", 0.9524, 0.9715, 0.6108], ["O", 0.0112, 0.3483, 0.7137], ["Al", 0.9335, 0.1763, 0.5873], ["O", 0.0192, 0.8152, 0.608], ["O", 0.7385, 0.0576, 0.7577], ["O", 0.2359, 0.891, 0.8012], ["O", 0.5855, 0.1808, 0.543], ["Al", 0.5897, 0.4806, 0.5261], ["Al", 0.4534, 0.5021, 0.9465], ["Al", 0.3368, 0.7074, 0.6734], ["O", 0.839, 0.7475, 0.664], ["O", 0.7223, 0.0154, 0.6817], ["O", 0.1979, 0.0092, 0.7244], ["O", 0.6581, 0.6289, 0.8775], ["N", 0.7471, 0.5304, 0.5225], ["Al", 0.374, 0.0232, 0.9193], ["O", 0.601, 0.2354, 0.6303], ["O", 0.0523, 0.1848, 0.5073], ["Al", 0.3867, 0.6235, 0.7387], ["N", 0.3644, 0.6365, 0.9436], ["Al", 0.1599, 0.1488, 0.6243], ["Al", 0.2891, 0.0097, 0.5692], ["O", 0.2391, 0.3712, 0.7259], ["O", 0.2999, 0.326, 0.8765], ["La", 0.9063, 0.3309, 0.5099]]}, "definitions": "The barrier for holes is the channel's valence edge less the insulator's, and that for electrons is the insulator's conduction edge less the channel's. By our own rule, the glass's valence edge passes over one filled level for every 20 anions, which in oxides usually puts it 0.2 to 0.7 eV under the highest, and with nitrogen can put it further. Its conduction edge passes over up to as many empty levels that are spread over fewer than ten atoms.", "run_times": ["r²SCAN and HSE06 on the channel's crystal in our DFT code (8 atoms): 28 s on 16 vCPUs (AMD EPYC).", "melt, quench and vibrations of the glass with PET-MAD, 6 runs (115 atoms): 1,833 to 2,928 s each on 4 vCPUs (AMD EPYC, Intel Xeon).", "r²SCAN relaxation of the glass in our DFT code, 6 runs (115 atoms): 141 to 360 s each on 16 vCPUs (AMD EPYC).", "levels of the glass in our DFT code, once with HSE06 and twice with dielectric-dependent PBE0, 6 runs (115 atoms): 188 to 336 s each on 16 vCPUs (AMD EPYC, Intel Xeon).", "melt and quench of the insulator on the channel with PET-MAD, 10 runs (269 atoms): 971 to 1,706 s each on 16 vCPUs (AMD EPYC).", "r²SCAN relaxation of the stack in our DFT code, 10 runs (269 atoms): 377 to 1,032 s each on 16 vCPUs (AMD EPYC, Intel Xeon)."]}